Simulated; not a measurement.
{"formula": "InS", "space_group": "Immm", "property": "orbital make-up of the electronic states", "method": {"name": "r²SCAN+rVV10, with Löwdin's projections of the states", "program": "our DFT code", "known_error": "In our tests on 61 crystals, our DFT code and VASP agreed within 0.05 eV on a centre and 1 point on a share nine times in ten, but another choice of orbitals often changes a share by 10 to 60% of itself, and typically moves a centre by 0.1 eV, or by 0.3 for an early metal's d and 0.7 for a metal's p."}, "notes": ["Our DFT code projects the states on free atoms' orbitals, made orthogonal by Löwdin's method, and our own script averages over energy, so counts and shares are approximate.", "A shell's centre is the mean energy of the middle 80% of its filled states, over all its element's atoms, and its marks are the means around their 10% and 90% points. Its count includes its share of the bonds, so a formally empty shell has one too.", "Energies are from the valence-band top, and states are counted down to −17 eV. A shell may have gaps between its marks, so its centre is a mean and needn't be a level. Weight in a distant band can pull a mark far out, and the centre too.", "The shares of the highest filled and the lowest empty state are means over any states that are degenerate with them. Those within 0.3 eV can differ, since a flatter band nearby can outweigh that state.", "The rest of the states lies in shells that aren't named, such as most elements' outer s, or in no orbital, as between the atoms.", "These states are calculated without spin–orbit coupling, which would split In 5p.", "The remaining notes are on the crystal's structure and ground state.", "The gap in r²SCAN+rVV10 is typically 20 to 30% too narrow, by our tests."], "caution": "The crystal's structure or ground state is in some doubt; see the notes after the results.", "values": {"filled_shells": {"In 5s": {"electrons_per_atom": 1.1, "centre_eV": -4.92, "lower_mark_eV": -9.6, "upper_mark_eV": -1.3}, "In 5p": {"electrons_per_atom": 1.6, "centre_eV": null, "lower_mark_eV": null, "upper_mark_eV": -0.7}, "S 3p": {"electrons_per_atom": 4.6, "centre_eV": -2.35, "lower_mark_eV": -5.1, "upper_mark_eV": -0.6}}, "shares_within_0.3_eV_of_the_valence_band_top_percent": {"S 3p": 68, "In 5p": 18, "In 5s": 11, "the rest": 4}, "shares_within_0.3_eV_of_the_conduction_band_bottom_percent": {"In 5s": 49, "S 3p": 27, "In 5p": 12, "the rest": 12}, "shares_of_the_highest_filled_state_percent": {"S 3p": 72, "In 5s": 13, "In 5p": 13, "the rest": 2}, "shares_of_the_lowest_empty_state_percent": {"In 5s": 51, "S 3p": 25, "In 5p": 11, "the rest": 12}}, "structure": {"cell": {"a": 3.902, "b": 5.578, "c": 9.54}, "sites": [["In", "4i", 0, 0, 0.1451], ["S", "4j", 0.5, 0, 0.312]], "relaxed_in": "r²SCAN+rVV10", "starting_structure": "a calculated one from the Alexandria database"}, "ground_state": {"method": "r²SCAN+rVV10", "program": "our DFT code", "energy_above_hull_meV_per_atom": 21, "magnetic_order": "none"}, "notes_on_the_results": {"notes": ["Part of In 5p lies far down, among the s bands, which pull its lower mark down to −12.5 eV, and can pull its centre too, which comes out at −4.27 eV, so neither is given as a value.", "The remaining notes are on the crystal's structure and ground state.", "The crystal's relaxation began in space group C2/m with 4 atoms in the primitive cell, and ended within 0.03 Å of the higher symmetry of space group Immm.", "The crystal's strongest bonds, judged by their lengths, formed layers before its relaxation, and now form a three-dimensional network.", "The crystal lies 21 meV per atom above another structure of this formula, a measured one (COD 1540925) in space group Pnnm."]}, "run_times": {"this_property": ["Our DFT code, r²SCAN+rVV10 single point with density of states (4 atoms, 245 k-points, 2,700-point k-mesh for the density of states): 12 s on 16 vCPUs (AMD EPYC)."]}}